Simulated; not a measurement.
{"formula": "Co4InO8", "space_group": "Cm", "property": "a calculation that gave no result", "of": {"calculation": "magnetocrystalline anisotropy", "settings": {"functional": "r2SCAN", "self-consistent": false}}, "method": {"name": "magnetocrystalline anisotropy, for the crystal as relaxed in r²SCAN+U (U = 2.3 eV on Co)", "program": "dft"}, "notes": ["The remaining notes are on the crystal's structure and ground state.", "In our tests on oxides, the gap in r²SCAN with a U missed measured ones by 0.5 eV on average, and was about as often too wide as too narrow.", "r²SCAN+U can choose the wrong magnetic order, or give one to a crystal that really has none.", "With a U, an order of the d orbitals can distort a crystal far more than it really does."], "caution": "The crystal's structure or ground state is in some doubt; see the notes after the results.", "structure": {"cell": {"a": 9.99, "b": 5.781, "c": 5.764, "beta": 124.84}, "sites": [["Co", "2a", 0, 0, 0], ["Co", "2a", 0.0001, 0, 0.5153], ["Co", "4b", 0.2428, 0.2429, 0.0003], ["In", "2a", 0.6226, 0, 0.3848], ["O", "2a", 0.2255, 0, 0.7651], ["O", "2a", 0.228, 0, 0.2007], ["O", "2a", 0.7642, 0, 0.237], ["O", "2a", 0.7651, 0, 0.8079], ["O", "4b", 0.013, 0.2158, 0.7655], ["O", "4b", 0.4785, 0.284, 0.2362]], "relaxed_in": "r²SCAN+U (U = 2.3 eV on Co)", "starting_structure": "a calculated one, made by putting other elements into a structure from the Materials Project or the Crystallography Open Database and relaxing it with the learned potential PET-OMat"}, "ground_state": {"method": "r²SCAN+U", "program": "dft", "energy_above_hull_meV_per_atom": 110, "magnetic_order": "ferromagnetic", "kind_of_order_is_decided_in_this_method": false}, "notes_on_the_results": {"notes": ["No orbital moments are given, since in r²SCAN the moments shrink to 0.28 μB or less, from 1.25 in the ground state. By its cubic symmetry the crystal has no anisotropy of second order.", "The remaining notes are on the crystal's structure and ground state.", "The crystal's structure is within 0.1 Å of space group F-43m.", "The crystal's relaxation began in space group F-43m with 13 atoms in the primitive cell, and didn't keep that symmetry.", "The magnetic order is undecided, since the lowest states are too close to rank with confidence.", "The gap depends on the order: in r²SCAN+U and on the same k-points, another state, with opposed spins and no net moment, has a gap that is 0.23 eV wider."]}, "run_times": {"this_calculation": ["r²SCAN single point with force-theorem magnetic anisotropy, 4 runs (13 atoms, spin-polarised): from 34 s (5×5×5 k-mesh) to 2.6 min (336 k-points) on 16 vCPUs, summing to 4.8 min."]}}